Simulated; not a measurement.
{"formula": "CsRb2AcF6", "space_group": "C2/m", "property": "effective masses", "method": {"name": "r²SCAN without spin–orbit coupling or phonons, as the bare bands' conductivity masses, averaged over each edge's carriers at 300 K", "program": "The DFT code and BoltzTraP2 26.3.1"}, "notes": ["A carrier's mass is the harmonic mean over directions.", "The distance to the next band is the least at one k-point, among the states within 0.1 eV of the edge.", "Spin–orbit coupling on its heavy atoms can change the masses markedly.", "The remaining notes are on the crystal's structure and ground state.", "The gap of a halide in r²SCAN is typically 25 to 35% too narrow, by our tests.", "With spin–orbit coupling a gap in r²SCAN is usually too narrow, so it needn't be nearer the real one than the gap without."], "caution": "Some of these results are doubtful; see the notes after them.", "structure": {"cell": {"a": 12.197, "b": 7.122, "c": 7.06, "beta": 124.5}, "sites": [["Cs", "2a", 0, 0, 0], ["Rb", "4i", 0.2488, 0, 0.7085], ["Ac", "2d", 0, 0.5, 0.5], ["F", "4i", 0.2876, 0, 0.1326], ["F", "8j", 0.0881, 0.2684, 0.3704]], "relaxed_in": "r²SCAN", "starting_structure": "a calculated one from the Alexandria database"}, "values": {"electron_mass_mₑ": 0.55, "electron_masses_by_direction_mₑ": {"at 15° from the normal to the ab plane": 0.58, "across that direction": 0.53}, "electron_density_of_states_mass_mₑ": 0.54, "effective_density_of_conduction_states_at_300_K_per_cm3": 1e+19, "conduction_bottom_at": "Γ", "distance_to_the_next_conduction_band_eV": 2.06, "hole_mass_mₑ": 7.4, "hole_masses_by_direction_mₑ": {"at 4° from the normal to the bc plane": 3.7, "at 4° from c": 12, "along b": 18}, "hole_density_of_states_mass_mₑ": 7.4, "effective_density_of_valence_states_at_300_K_per_cm3": 5.1e+20, "valence_top_at": "Γ", "distance_to_the_next_valence_band_eV": 0.08}, "ground_state": {"method": "r²SCAN", "program": "dft", "energy_above_hull_meV_per_atom": 88, "magnetic_order": "none"}, "notes_on_the_results": {"on_the_method": {"known_error": "We have no test on bands as narrow as its holes', whose masses depend strongly on the functional, and whose real carriers often hop as small polarons, while in our tests the electrons' masses of 12 semiconductors were 8% off HSE06's."}}, "run_times": {"this_property": ["r²SCAN single point with band energies (10 atoms, 48 k-points, bands at 57 k-points): 24 s on 4 vCPUs (Intel Xeon).", "r²SCAN single point with band energies, 4 runs (10 atoms, 48 k-points): from 14 s (bands at 148 k-points) to 30 s (bands at 320 k-points) on 16 vCPUs (Intel Xeon), summing to 91 s.", "BoltzTraP2, band interpolation and Boltzmann transport (10 atoms, 6 bands, 468 irreducible k-points): 5 s on 4 vCPUs (Intel Xeon).", "Together these used 26 vCPU-minutes."]}}